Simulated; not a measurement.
{"formula": "HfAgAu6", "space_group": "C2/m", "property": "Bader charges", "method": {"name": "r²SCAN, with Bader's analysis of the density", "program": "our DFT code", "known_error": "In our tests on over 100 crystals, our DFT code's and VASP's mean charges of an element differed by 0.01 e in the median, and by about 0.3 e at most, in perchlorates, where our DFT code's match a calculation with all the electrons."}, "notes": ["Sites are numbered by element in the order of the structure's list, and are given only where an element's atoms differ by 0.05 e or more.", "A Bader charge is not an oxidation state: in a salt it's usually smaller, and in an alloy it also counts how the atoms share the space.", "Our own script averages the atoms' charges, and gives any maximum of the density on a bond between two like atoms of a non-metal or metalloid to those atoms.", "Electrons between the atoms, as in an electride, count as an atom's unless the density has a maximum there.", "The values leave out spin–orbit coupling."], "values": {"mean_charges_e": {"Hf": 1.96, "Ag": 0.26, "Au": -0.37}, "charges_of_unlike_sites_e": {"Au1": -0.26, "Au2": -0.48, "Au3": -0.36}, "mean_basin_volumes_Å3": {"Hf": 12.6, "Ag": 15.6, "Au": 19.0}}, "structure": {"cell": {"a": 9.197, "b": 4.143, "c": 8.408, "beta": 117.57}, "sites": [["Hf", "2a", 0, 0, 0], ["Ag", "2c", 0, 0, 0.5], ["Au", "4i", 0.2479, 0, 0.3726], ["Au", "4i", 0.25, 0, 0.8768], ["Au", "4i", 0.4966, 0, 0.7521]], "relaxed_in": "r²SCAN", "starting_structure": "a calculated one from the Alexandria database"}, "ground_state": {"method": "r²SCAN", "program": "our DFT code", "energy_above_hull_meV_per_atom": 26, "magnetic_order": "none"}, "run_times": {"this_property": ["Our DFT code, r²SCAN single point with Bader charges (8 atoms, 576 k-points): 16 s on 16 vCPUs (AMD EPYC)."]}}